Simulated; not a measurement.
{"formula": "Nd2Ru2O7", "space_group": "Fd-3m", "property": "altermagnetism and spin splitting", "method": {"name": "r²SCAN", "program": "our DFT code", "known_error": "Its classing of a given order agreed with a second analysis for all 137 antiferromagnets in our tests, so it is as sure as the calculated order and structure."}, "notes": ["These values belong to the calculated collinear order, which may well not be the real one, and another order would have others.", "The class leaves out the moments of the 4f electrons that are held in the core, and so holds only while those have no order of their own.", "The remaining notes are on the crystal's structure and ground state.", "Nd is calculated as trivalent, with its 4f electrons held in the core, so their moment and levels are left out. Its PAW file is pslibrary's, regenerated with an added f projector that was set by agreement with VASP.", "r²SCAN can choose the wrong magnetic order, or give one to a crystal that really has none."], "caution": "Some of these results are doubtful; see the notes after them.", "values": {"is_altermagnet_without_4f_moments": false, "largest_spin_moment_within_a_sphere_without_4f_moments_μB": 1.18, "best_other_order_less_best_altermagnet_meV_per_magnetic_atom": -0.1}, "structure": {"origin_choice": 2, "cell": {"a": 10.381}, "sites": [["Nd", "16c", 0, 0, 0], ["Ru", "16d", 0.5, 0.5, 0.5], ["O", "8a", 0.125, 0.125, 0.125], ["O", "48f", 0.4193, 0.125, 0.125]], "relaxed_in": "r²SCAN", "starting_structure": "a calculated one from the Materials Project"}, "ground_state": {"method": "r²SCAN", "program": "our DFT code", "energy_above_hull_meV_per_atom": 3, "magnetic_order_without_4f_moments": "antiferromagnetic", "kind_of_order_is_decided_in_this_method": false}, "notes_on_the_results": {"notes": ["In the calculated order, spins are opposed in 2/3 of the Ru–Ru pairs at 3.67 Å. The real crystal's pattern can be another.", "It isn't an altermagnet, since a translation takes one spin's atoms to the other's, which makes the two spins' bands the same at every k-point. Of the orders that were searched, the best altermagnet lies within 1 meV per Ru of it, which is too close to rank. That compares the best order of each sort on the structure and k-points of the search's rougher runs, and so leaves out what each gains by relaxing. The two oppose about the same shares of the near pairs of spins, so a list of orders by those shares may show them as one.", "The remaining notes are on the crystal's structure and ground state.", "The magnetic order is undecided, since the states that were compared may fill their orbitals differently.", "In its magnetic order, a distortion shifts atoms by up to 0.02 Å, which is averaged out in the structure that is given.", "Without a U, the gap in r²SCAN of a compound with moments on an open d shell can be several times too narrow.", "The ground state leaves out spin–orbit coupling, which is strong on Ru, and can change or remove the moments, and with them the order and any gap."]}}